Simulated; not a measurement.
{"formula": "Sr7Sn(BO3)6", "space_group": "R-3", "property": "band gap", "method": {"name": "HSE06, without phonons or spin–orbit coupling, but for the values that name the coupling", "program": "dft"}, "notes": ["HSE06's band edges were sought on its k-mesh, at points where the ground state's bands lie at or near their edges, and where its own levels pointed to a narrower gap. So a place that symmetry doesn't fix is usually taken from those bands, and is only rough.", "The change that spin–orbit coupling makes to the gap is from HSE06 made self-consistent with it.", "Coordinates of k are in the reciprocal axes of the conventional cell."], "values": {"band_gap_eV": 5.7, "gap_type": "indirect", "valence_top_at": "near k = (0.34, 0.35, 0.23)", "conduction_bottom_at": "Γ", "least_direct_gap_eV": 5.76, "least_direct_gap_at": "Γ", "band_gap_with_spin_orbit_eV": 5.7, "least_direct_gap_with_spin_orbit_eV": 5.76}, "structure": {"cell": {"a": 12.474, "c": 9.245}, "sites": [["Sr", "3a", 0, 0, 0], ["Sr", "18f", 0.0349, 0.4643, 0.3068], ["Sn", "3b", 0, 0, 0.5], ["B", "18f", 0.0561, 0.1953, 0.2453], ["O", "18f", 0.0047, 0.2609, 0.191], ["O", "18f", 0.0294, 0.1559, 0.3903], ["O", "18f", 0.0363, 0.8644, 0.1684]], "relaxed_in": "r²SCAN", "starting_structure": "a calculated one from the Materials Cloud three-dimensional crystals database, as copied in the data set Massive Atomic Diversity"}, "ground_state": {"method": "r²SCAN", "program": "dft", "energy_above_hull_meV_per_atom": 0, "band_gap_eV": 4.57, "band_gap_with_spin_orbit_eV": 4.58, "magnetic_order": "none"}, "notes_on_the_results": {"on_the_method": {"known_error": "In our tests on crystals other than halides to which it gave 4 to 6 eV, HSE06 missed 14 measured band gaps by 0.4 eV on average, nearly always too narrow, and 28 edges of absorption by as much, either way."}}, "run_times": {"this_property": ["HSE06 single point with band energies (32 atoms, 3×3×3 k-mesh, bands at 1 k-point): 32 s on 16 vCPUs (AMD EPYC).", "HSE06+SOC single point with band energies (32 atoms, 3×3×3 k-mesh, bands at 1 k-point): 5.2 min on 16 vCPUs (AMD EPYC).", "Together these used 91 vCPU-minutes."]}}